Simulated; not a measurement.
{"material": "amorphous SiO₂/largely crystalline HfO₂ with an oxide layer of B", "family": "dipole layers between amorphous silica and largely crystalline hafnia", "design": {"dopant": "B", "codopant": null, "share": 50}, "added_cations_1e14_per_cm2": {"B": 7.26}, "method": "Learned potentials made this structure. NEP89 quenched the two films, and PET-MAD relaxed them, and then, with every mass set to 25 u, melted the middle of the stack at 5000 K, held it at 3200 K for 4.5 ps, cooled it to 1400 K in 9 ps and then to 100 K, and relaxed it. r²SCAN at 500 eV (PAW, Γ point, dipole correction) then relaxed it for up to 12 steps, towards 0.12 eV/Å. Atoms tagged 0 stayed where the potentials put them, and those tagged 2 moved as one body. A threshold shift is the vacuum step of a blank, which is the same stack with a layer of HfO₂, less this stack's.", "check_against_measurements": "This method missed its check: for six elements, differences between mean shifts were 0.32 V off, where 0.25 was allowed and predicting no change gives 0.44. That supports a large change's direction, and not its size. The other quantities are unchecked. No measured shift was compared for B.", "limits": "There is no silicon channel, gate metal or fixed charge, and the layer was put at the interface by hand. The potentials have no explicit long-range electrostatics. PET-MAD's energies favour large dipoles more than r²SCAN's do, so it probably exaggerates differences between layers. The slab's free faces can set its gap.", "note": "This is one small glass. Its step scatters by about 0.8 V from glass to glass, so only the mean of many is a prediction. A state's shares are as the DFT code divides it among the atoms, and another division would give other shares.", "caution": "Some of these results are doubtful; see the notes after them.", "zero_of_the_shifts": "The blank only adds HfO₂ to HfO₂, which should shift nothing, yet its vacuum step lies 0.26 ± 0.05 V from that of the stack with no layer, for an unknown cause. So the zero of these shifts is unsure by about that much, and those from the blank were mostly more negative than the measured ones. This layer's mean shift is negative from the blank and positive from the stack with no layer, so the calculation doesn't show which way it moves a threshold.", "threshold_shift_of_all_cells_V": {"mean": -0.07, "standard_error": 0.08, "cells": 127, "mean_from_the_stack_with_no_layer": 0.189}, "r2SCAN": {"vacuum_step_hafnia_less_silica_eV": -0.654, "slab_gap_eV": 3.895, "highest_filled_state_shares": {"Si": 0.0, "O": 0.96, "Hf": 0.04, "B": 0.0}, "lowest_empty_state_shares": {"Si": 0.0, "O": 0.36, "Hf": 0.62, "B": 0.02}, "threshold_shift_V": -1.279, "largest_force_left_eV_per_angstrom": 0.085, "dopants": {"B": {"effective_coordination_number": 2.96, "oxygen_bond_angstrom": 1.365, "share_of_its_oxygens_on_Si": 0.29, "share_of_its_oxygens_on_Hf": 0.57}}, "Si_O_Si_bridges": 44, "oxygens_on_one_Si": 8, "O_O_bonds": 0}, "structure_from_the_learned_potentials": {"cell_angstrom": [10.5, 10.5, 29.0], "elements": "Si O O O O Si Si O O O Si O Si O O Si Si O Si Si O O O O O O O Si O O Si O O O O O O O Si O Si Si O O Si O Si O O O O Si O O O O Si O O O Si O O Si O O Si O O Si Si Si O Hf Hf O O O O O O O O Hf O Hf O O O O O Hf O Hf O Hf O O O O O Hf Hf O O Hf Hf O O O O O Hf Hf O O O O Hf Hf O O O O Hf Hf O O O O Hf Hf O O Hf Hf O Hf Hf O O O Hf O O B B O O O B O O O B O O B B O O B B O", "tags": "00000101101101110010101010110010110000110110010101101101111000011010010022122212111111222121212112212111221211122211112212211211122222211221221111111111111111111111", "positions_angstrom": [[2.89, 8.423, 5.97], [7.888, 6.806, 6.318], [8.286, 2.009, 7.296], [9.665, 8.575, 5.822], [4.387, 8.602, 5.394], [6.854, 0.987, 14.207], [6.776, 9.222, 8.851], [4.224, 3.373, 9.932], [0.104, 4.267, 12.475], [8.072, 8.752, 7.987], [0.611, 9.707, 12.297], [0.311, 5.651, 10.286], [1.938, 3.24, 7.036], [7.27, 10.379, 9.889], [9.692, 6.245, 13.857], [9.204, 5.652, 10.118], [1.843, 8.073, 8.511], [3.144, 2.26, 6.557], [9.049, 7.333, 12.799], [1.388, 6.0, 6.511], [6.105, 1.929, 10.76], [4.971, 0.527, 5.804], [2.14, 9.081, 12.436], [1.742, 9.541, 5.612], [8.627, 4.235, 10.634], [8.966, 5.626, 8.506], [8.695, 6.71, 11.313], [9.304, 3.46, 11.884], [0.643, 9.047, 7.969], [0.4, 2.81, 6.732], [0.355, 1.285, 10.317], [2.182, 4.626, 6.274], [3.948, 7.523, 11.108], [6.366, 2.538, 14.216], [7.006, 9.18, 5.559], [5.868, 2.868, 6.249], [1.496, 6.551, 8.043], [10.315, 5.756, 6.214], [2.432, 7.774, 11.516], [6.218, 8.033, 9.839], [8.16, 8.385, 6.393], [6.476, 0.426, 11.218], [7.191, 0.493, 12.68], [10.125, 0.452, 6.342], [8.85, 5.644, 6.882], [1.899, 1.816, 10.48], [0.329, 9.528, 6.432], [1.78, 8.12, 10.086], [4.987, 1.571, 8.308], [9.825, 2.065, 11.292], [1.746, 6.516, 12.274], [9.874, 1.693, 7.314], [0.332, 10.27, 10.827], [5.252, 9.857, 11.425], [2.157, 7.042, 5.534], [5.97, 7.498, 12.496], [5.376, 8.231, 11.211], [2.363, 4.288, 11.188], [10.086, 8.51, 12.547], [5.635, 9.435, 7.724], [4.702, 1.822, 6.715], [6.578, 3.609, 8.61], [3.113, 8.473, 7.586], [1.123, 5.187, 11.602], [0.595, 0.331, 13.436], [1.97, 3.516, 8.621], [2.634, 3.206, 10.047], [10.328, 1.296, 8.798], [8.047, 4.34, 6.418], [5.537, 2.633, 9.414], [7.188, 3.207, 7.14], [5.518, 9.542, 6.111], [3.524, 2.138, 21.778], [0.023, 0.667, 23.171], [0.17, 2.032, 19.485], [7.019, 2.137, 21.783], [5.269, 4.625, 23.548], [5.274, 7.066, 23.599], [5.259, 9.094, 19.974], [5.275, 9.874, 23.544], [8.024, 0.695, 15.256], [5.497, 0.251, 14.771], [8.851, 6.034, 16.167], [3.398, 9.858, 19.495], [8.178, 3.355, 12.999], [0.015, 9.414, 19.251], [0.02, 4.665, 21.591], [0.018, 7.389, 21.786], [0.029, 9.916, 21.587], [8.69, 8.821, 19.857], [1.776, 9.872, 23.542], [9.732, 4.854, 17.802], [3.521, 4.666, 21.592], [3.607, 2.946, 18.848], [0.022, 2.14, 21.785], [7.074, 3.244, 19.094], [5.454, 4.124, 17.614], [3.522, 7.386, 21.788], [8.77, 4.625, 23.547], [7.865, 5.217, 18.438], [7.026, 7.385, 21.78], [1.578, 10.341, 15.043], [7.009, 5.052, 16.49], [9.967, 2.736, 15.032], [1.776, 1.813, 23.594], [3.524, 0.667, 23.169], [5.042, 8.392, 16.58], [8.768, 7.069, 23.606], [5.357, 6.35, 17.09], [1.428, 0.379, 19.469], [8.929, 3.102, 19.912], [3.528, 9.911, 21.588], [7.022, 5.919, 23.175], [8.77, 3.255, 22.073], [6.947, 1.299, 18.896], [0.204, 4.887, 15.582], [5.26, 3.279, 19.959], [7.868, 7.953, 13.706], [7.021, 0.669, 23.174], [8.771, 8.505, 22.071], [1.789, 8.376, 19.932], [1.769, 4.621, 23.547], [8.776, 9.878, 23.539], [0.578, 0.666, 16.385], [9.285, 1.586, 16.512], [1.771, 8.502, 22.071], [5.807, 7.772, 14.857], [9.519, 0.553, 18.496], [3.311, 1.424, 14.978], [5.27, 1.818, 23.601], [5.271, 3.257, 22.073], [5.275, 8.503, 22.072], [1.766, 7.064, 23.6], [7.022, 9.915, 21.59], [0.017, 5.917, 23.176], [6.994, 9.9, 19.353], [3.564, 8.41, 18.039], [1.772, 3.255, 22.071], [3.519, 5.917, 23.178], [1.8, 3.198, 14.938], [8.77, 1.818, 23.6], [7.023, 4.663, 21.592], [2.161, 6.84, 18.535], [1.872, 3.068, 19.852], [6.995, 4.76, 14.542], [9.714, 5.763, 15.102], [6.52, 7.742, 13.716], [0.001, 3.0, 17.741], [3.616, 9.75, 15.666], [6.467, 9.212, 17.532], [7.185, 3.584, 13.89], [0.546, 8.323, 17.636], [0.919, 8.516, 15.263], [3.987, 1.031, 18.734], [4.225, 0.375, 15.169], [0.53, 5.784, 18.847], [3.138, 2.919, 16.888], [1.114, 7.88, 16.427], [4.75, 5.315, 17.778], [3.607, 5.334, 18.494], [7.922, 3.237, 16.99], [0.502, 3.568, 15.137], [2.769, 2.582, 15.669], [1.956, 6.82, 16.562]]}, "structure_after_r2SCAN": {"cell_angstrom": [10.5, 10.5, 29.0], "elements": "Si O O O O Si Si O O O Si O Si O O Si Si O Si Si O O O O O O O Si O O Si O O O O O O O Si O Si Si O O Si O Si O O O O Si O O O O Si O O O Si O O Si O O Si O O Si Si Si O Hf Hf O O O O O O O O Hf O Hf O O O O O Hf O Hf O Hf O O O O O Hf Hf O O Hf Hf O O O O O Hf Hf O O O O Hf Hf O O O O Hf Hf O O O O Hf Hf O O Hf Hf O Hf Hf O O O Hf O O B B O O O B O O O B O O B B O O B B O", "tags": "00000101101101110010101010110010110000110110010101101101111000011010010022122212111111222121212112212111221211122211112212211211122222211221221111111111111111111111", "positions_angstrom": [[2.89, 8.423, 5.97], [7.888, 6.806, 6.318], [8.286, 2.009, 7.296], [9.665, 8.575, 5.822], [4.387, 8.602, 5.394], [6.962, 0.999, 14.19], [6.776, 9.222, 8.851], [4.241, 3.398, 9.907], [0.158, 4.215, 12.446], [8.072, 8.752, 7.987], [0.683, 9.703, 12.23], [0.342, 5.641, 10.287], [1.938, 3.24, 7.036], [7.269, 10.38, 9.883], [9.824, 6.246, 13.737], [9.236, 5.629, 10.106], [1.843, 8.073, 8.511], [3.144, 2.26, 6.557], [9.133, 7.333, 12.726], [1.388, 6.0, 6.511], [6.088, 1.921, 10.758], [4.971, 0.527, 5.804], [2.207, 9.075, 12.407], [1.742, 9.541, 5.612], [8.695, 4.195, 10.611], [8.966, 5.626, 8.506], [8.71, 6.696, 11.266], [9.357, 3.41, 11.864], [0.643, 9.047, 7.969], [0.4, 2.81, 6.732], [0.402, 1.265, 10.294], [2.182, 4.626, 6.274], [4.005, 7.474, 11.148], [6.421, 2.534, 14.198], [7.006, 9.18, 5.559], [5.868, 2.868, 6.249], [1.496, 6.551, 8.043], [10.315, 5.756, 6.214], [2.486, 7.745, 11.518], [6.226, 8.023, 9.818], [8.16, 8.385, 6.393], [6.477, 0.423, 11.213], [7.22, 0.481, 12.655], [10.125, 0.452, 6.342], [8.85, 5.644, 6.882], [1.941, 1.809, 10.454], [0.329, 9.528, 6.432], [1.848, 8.088, 10.083], [4.987, 1.571, 8.308], [9.868, 2.009, 11.284], [1.789, 6.498, 12.276], [9.874, 1.693, 7.314], [0.428, 10.236, 10.744], [5.256, 9.847, 11.414], [2.157, 7.042, 5.534], [6.082, 7.512, 12.457], [5.414, 8.222, 11.204], [2.402, 4.289, 11.177], [10.155, 8.507, 12.432], [5.635, 9.435, 7.724], [4.702, 1.822, 6.715], [6.578, 3.609, 8.61], [3.113, 8.473, 7.586], [1.158, 5.176, 11.599], [0.651, 0.362, 13.327], [1.97, 3.516, 8.621], [2.658, 3.209, 10.035], [10.328, 1.296, 8.798], [8.047, 4.34, 6.418], [5.543, 2.633, 9.41], [7.188, 3.207, 7.14], [5.518, 9.542, 6.111], [3.71, 2.247, 21.651], [0.209, 0.777, 23.044], [0.365, 2.127, 19.382], [7.205, 2.246, 21.655], [5.454, 4.734, 23.421], [5.46, 7.175, 23.472], [5.448, 9.23, 19.849], [5.461, 9.984, 23.417], [8.183, 0.762, 15.186], [5.656, 0.221, 14.829], [9.053, 6.057, 16.05], [3.58, 9.978, 19.38], [8.227, 3.288, 12.965], [0.202, 9.505, 19.136], [0.206, 4.774, 21.464], [0.204, 7.498, 21.658], [0.214, 10.026, 21.46], [8.88, 8.911, 19.738], [1.962, 9.981, 23.415], [9.888, 4.915, 17.726], [3.707, 4.775, 21.465], [3.788, 3.061, 18.706], [0.207, 2.249, 21.658], [7.248, 3.336, 18.994], [5.604, 4.225, 17.503], [3.707, 7.496, 21.661], [8.955, 4.734, 23.419], [8.021, 5.326, 18.326], [7.212, 7.494, 21.652], [1.699, 10.441, 14.916], [7.161, 5.183, 16.403], [10.086, 2.826, 14.968], [1.961, 1.922, 23.467], [3.71, 0.776, 23.042], [5.211, 8.49, 16.498], [8.953, 7.178, 23.479], [5.544, 6.472, 17.056], [1.611, 0.474, 19.347], [9.119, 3.222, 19.78], [3.713, 10.02, 21.46], [7.208, 6.028, 23.048], [8.956, 3.364, 21.946], [7.137, 1.396, 18.746], [0.442, 4.953, 15.428], [5.429, 3.362, 19.834], [7.986, 7.956, 13.666], [7.206, 0.779, 23.046], [8.957, 8.614, 21.943], [1.973, 8.48, 19.811], [1.955, 4.73, 23.42], [8.961, 9.987, 23.412], [0.717, 0.748, 16.268], [9.418, 1.679, 16.458], [1.957, 8.612, 21.943], [5.945, 7.723, 14.816], [9.69, 0.651, 18.411], [3.497, 1.473, 14.906], [5.455, 1.927, 23.474], [5.456, 3.366, 21.946], [5.46, 8.612, 21.945], [1.951, 7.173, 23.473], [7.208, 10.024, 21.463], [0.203, 6.026, 23.049], [7.193, 9.998, 19.232], [3.759, 8.503, 17.95], [1.958, 3.364, 21.944], [3.704, 6.026, 23.051], [1.931, 3.171, 14.768], [8.955, 1.927, 23.473], [7.208, 4.772, 21.464], [2.342, 6.955, 18.406], [2.061, 3.161, 19.718], [7.086, 4.769, 14.473], [9.911, 5.787, 14.99], [6.643, 7.733, 13.673], [0.178, 3.076, 17.63], [3.701, 9.779, 15.573], [6.656, 9.29, 17.423], [7.245, 3.574, 13.858], [0.743, 8.428, 17.517], [1.039, 8.62, 15.141], [4.145, 1.142, 18.579], [4.354, 0.397, 15.126], [0.711, 5.889, 18.682], [3.27, 3.048, 16.748], [1.295, 7.99, 16.3], [4.916, 5.422, 17.687], [3.764, 5.44, 18.387], [8.076, 3.344, 16.906], [0.659, 3.617, 15.012], [2.92, 2.642, 15.546], [2.162, 6.951, 16.423]]}, "notes_on_the_results": {"known_limit": "The melt's height was fixed by an assumed volume for each oxide, mostly near its crystal's, so the added thickness largely repeats that input, and says little about which volumes suit a glass. Also, the blank's own HfO₂ opens about two Si–O–Si bridges a cell, and leaves about four more oxygens on one Si, so a gain in bridges against the blank needn't mean that a layer makes any. "}, "run_times": ["melt and quench of 2 cells with the learned potential PET-MAD, 64 runs (164 atoms): 2,351 to 4,803 s each on 4 vCPUs (AMD EPYC, Intel Xeon).", "r²SCAN relaxation, 128 runs (164 atoms): 96 to 655 s each on 16 vCPUs (AMD EPYC, Intel Xeon).", "HSE06 single point, 4 runs (164 atoms): 414 to 902 s each on 16 vCPUs (AMD EPYC, Intel Xeon)."]}